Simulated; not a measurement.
{"formula": "CoSO4·H2O", "space_group": "C2/c", "property": "lattice thermal conductivity", "of": {"temperature_K": 600}, "method": {"name": "the phonons' Boltzmann equation with three-phonon, four-phonon and isotope scattering but none by spins, and wave-like tunnelling between branches, on forces from r²SCAN+U", "program": "The DFT code, phono3py 4.13 and FourPhonon 1.3, with our own scripts for the force constants", "known_error": "In our tests near 300 K, some in PBEsol, crystals that were too anharmonic for this method or had imaginary modes came out at 0.3 to 4 times the measured value."}, "notes": ["The forces are those of the antiferromagnetic state that was calculated, at 0 K. Heat that the spins carry is left out, and so is their scattering of phonons. That scattering would lower the lattice's part, above all where the spins are disordered. In our test at 300 K, MnF₂, MnO and MnTe, and NiO and Fe₂O₃ with a U, came out at 0.7 to 1.4 times their measured conductivities, but Cr₂O₃ at 3.4 times.", "An element's sites are numbered in the order in which the structure lists them.", "Wavevectors q are in the reciprocal axes of the conventional cell.", "The remaining notes are on the crystal's structure and ground state.", "In our tests on oxides, the gap in r²SCAN with a U missed measured ones by 0.5 eV on average, and was about as often too wide as too narrow.", "r²SCAN+U can choose the wrong magnetic order, or give one to a crystal that really has none."], "caution": "Some of these results are doubtful; see the notes after them.", "values": {"conductivity_W_per_m_K": null}, "structure": {"cell": {"a": 6.897, "b": 7.704, "c": 7.446, "beta": 116.34}, "sites": [["Co", "4c", 0.25, 0.25, 0], ["H", "8f", 0.0856, 0.0388, 0.7045], ["S", "4e", 0, 0.408, 0.25], ["O", "4e", 0, 0.8866, 0.25], ["O", "8f", 0.0172, 0.2987, 0.0959], ["O", "8f", 0.1962, 0.4798, 0.8428]], "relaxed_in": "r²SCAN+U (U = 2.3 eV on Co)", "starting_structure": "a measured one from the Crystallography Open Database"}, "ground_state": {"method": "r²SCAN+U", "program": "dft", "energy_above_hull_meV_per_atom": 0, "magnetic_order": "antiferromagnetic"}, "notes_on_the_results": {"notes": ["The conductivity isn't settled, since the calculation gives its phonons a mean width of 21.8% of their frequencies, counting none as over 100%, which is too wide for the method, whose limit is 8%. That width may be the method's error, since the crystal has stiff bonds, with phonons up to 3432 cm⁻¹, and where such bonds swing, as in a molecular ion, this method can overstate four-phonon scattering. Without four-phonon scattering, whose calculated rates are unsure once they are so high, the mean width would be 3.9%. The fitted force constants give no imaginary phonon.", "The solution itself came to 1.83 W/(m K), as a mean over directions. That and the figures below may be far off, and count as no values. In our tests, crystals that were too anharmonic mostly came out at 0.4 to 0.9 times their measured conductivities, but CuI at 4 times. The force constants were fitted to the forces in 40 randomly displaced supercells, with Born charges found by perturbation theory with PBEsol+U, on the crystal as relaxed in that, with a U of 3.32 eV on Co.", "By direction, the solution came to 2.34 W/(m K) along a, 1.73 along b and 1.95 along c, and its principal values are 1.23, 1.73 and 2.52. The lowest lies 22° from the normal to a and b.", "The heat capacity is 3.26 MJ/(m³ K). In displacements as large as classical thermal motion's, the cubic forces are 21% of the harmonic ones. The strongest bonds set that figure, which says little of a loosely held atom. Over all the modes, most of which carry little heat, the phonons' widths are on average 21.8% of their frequencies, and would be 3.9% without four-phonon scattering. Four-phonon collisions make 47% of the scattering of those that carry the heat.", "Half of the heat is carried by phonons below 60 cm⁻¹, and nine tenths below 268, in a spectrum that reaches 3432 and whose widest gap runs from 1580 to 3337. Half is carried by free paths of over 5.2 nm, in modes that hold 0.71% of the heat capacity. Half is carried by phonons that are faster than 2.7 km/s, and half by those that live longer than 1.5 ps. These medians follow whichever modes still carry the heat, so more scattering can raise them. Those figures are of the mean over directions. In the worst one, half of the heat is carried by modes that hold 0.29% of the heat capacity, and the carriers' velocities have a median component that way of 1.9 km/s, and their lifetimes a median of 2.3 ps. In the best, those are 0.57%, 2.2 km/s and 1.3 ps.", "By frequency, in steps of 100 cm⁻¹ from zero, the shares of the heat are 71, 16, 6, 2, 0 and 1%, with 4% above 600. By branch, counted from the lowest at each wavevector, the first 6 carry 32, 30, 9, 3, 3 and 2%, and the other 48 together 21%.", "These are the 8 modes with the largest shares of the heat on this mesh of 350 wavevectors, each with its number of equivalent wavevectors, its frequency, speed and lifetime, and their joint share: branch 2 at q = (1/7, 0, 0), ×2, 29 cm⁻¹, 3.5 km/s, 12 ps, 4.1%; branch 1 at q = (0, 1/5, 0), ×2, 27 cm⁻¹, 3.5 km/s, 8.3 ps, 3.5%; branch 2 at q = (1/7, 0, −1/5), ×2, 29 cm⁻¹, 3.1 km/s, 8.8 ps, 3.0%; branch 2 at q = (0, 0, 1/5), ×2, 34 cm⁻¹, 3.6 km/s, 6.7 ps, 3.0%; branch 1 at q = (0, 1/5, 1/5), ×4, 37 cm⁻¹, 2.7 km/s, 6.6 ps, 2.8%; branch 2 at q = (0, 1/5, 1/5), ×4, 44 cm⁻¹, 4.0 km/s, 2.5 ps, 2.4%; branch 2 at q = (1/7, 1/5, −1/5), ×4, 39 cm⁻¹, 3.0 km/s, 4.5 ps, 2.3%; branch 1 at q = (1/7, 0, −1/5), ×2, 28 cm⁻¹, 3.5 km/s, 5.1 ps, 2.2%. The modes nearest Γ also stand for the longer waves that the mesh misses, so their shares, and those of the lowest frequencies, depend on the mesh. The four-phonon rates are sampled at random, so the lifetime and share of a mode that is scattered mostly that way can be far off.", "It would be 75% higher without four-phonon scattering, the same with one isotope of each element, and the same by relaxation times, which treat every collision as resisting the flow. Tunnelling between modes gives 60% of it, or 1.1 W/(m K), which is left out of the shares of the heat above. Our own correction for the longest sound waves, which phono3py's mesh samples poorly, gives 6% of the conductivity. In grains of 100 nm, whose walls scatter every phonon, it is 1.76 W/(m K), or 96% as much. That includes 1.1 W/(m K) of tunnelling, which was calculated again with the walls' scattering added to the modes' widths. Of the heat in those grains, tunnelling aside, half is carried below 64 cm⁻¹ and nine tenths below 282, and the lowest three branches carry 68%. With tunnelling, the conductivity within such a grain is 2.27 W/(m K) along a, 1.67 along b and 1.88 along c. Tunnelling isn't calculated again for the mean values without four-phonon scattering and with one isotope of each element, but is held at 1.1 W/(m K).", "By the fitted force constants, the lowest optical mode at Γ is 55 cm⁻¹, with 91% of its kinetic energy on O (66% on O2 and 22% on O3); and the lowest mode of the waves that double the cell, at q = (0, 0, 1/2), is 58 cm⁻¹, with 61% of its kinetic energy on O (39% on O2 and 18% on O3), 19% on S and 19% on Co. A mode can be low because its atoms are heavy, so these shares needn't show which atom is held most loosely.", "At 600 K its phonons are strongly damped. Heat then also shifts their frequencies, which is left out, and can change the value by a third or more. The widths and the four-phonon share may be too high, and the conductivity too low, since the crystal has stiff bonds, with phonons up to 3432 cm⁻¹, and where such bonds swing, as in a molecular ion, this method can overstate four-phonon scattering. Hydrogen's zero-point motion is large, and its effect on the force constants is left out. In our test, r²SCAN gave LiH 1.5 times its measured conductivity, and NaH 3 times a pressed pellet's.", "A separate calculation of its harmonic spectrum, by frozen waves, found no imaginary mode at its own wavevectors."]}, "run_times": {"this_property": ["Drawing of randomly displaced supercells: 3 s on 4 vCPUs (Intel Xeon).", "r²SCAN+U single point, 44 runs (spin-polarised): from 21 s (108 atoms, 4 k-points) to 4.2 min (180 atoms, 2 k-points) on 16 vCPUs (AMD EPYC), summing to 62 min.", "PBEsol+U single point, 3 runs (36 atoms, spin-polarised): from 11 s (36 k-points) to 21 s (120 k-points) on 16 vCPUs (AMD EPYC), summing to 44 s.", "PBEsol+U search for the lowest filling of the orbitals (36 atoms, 8 k-points, spin-polarised, light settings): 2.1 min on 4 vCPUs (AMD EPYC).", "PBEsol+U relaxation (36 atoms, 36 k-points, spin-polarised, 7 steps): 18 s on 16 vCPUs (AMD EPYC).", "PBEsol+U single point with band energies, 2 runs (36 atoms, 120 k-points, spin-polarised): 31 s (bands at 74 k-points) and 31 s (bands at 39 k-points) on 16 vCPUs (AMD EPYC).", "PBEsol+U DFPT permittivity and Born charges with their ground state (36 atoms, 36 k-points, further k-points of its own for the field's response, spin-polarised): 1.7 min on 16 vCPUs (AMD EPYC).", "phono3py and FourPhonon, phonon Boltzmann transport with three-phonon scattering and randomly sampled four-phonon processes, after a fit of force constants to given forces (18 atoms, 350 three-phonon q-points): 4.3 min on 16 vCPUs (AMD EPYC).", "Together these used 19 vCPU-hours."]}}